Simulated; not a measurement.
{"material": "YCu5", "space_group": "P6/mmm (191)", "method": "Plane-wave PAW DFT in our DFT code, on a perfect, fully ordered crystal, which may really be disordered, or stable only at another pressure or temperature. The main method, r²SCAN, relaxed it at 0 K within its space group, and searched its primitive cell for a lower electronic or magnetic state. Its Fermi surface is in r²SCAN, PBEsol, LAK (the meta-GGA of Lebeda, Aschebrock and Kümmel), HSE06 and r²SCAN with spin–orbit coupling, all from that structure and any moments, with no further search. Spin–orbit coupling is left out unless it's named. The interpolated bands were cut into sheets at a row of energies, for a thermal mean at 295 K, and Chambers's formula was summed over the electrons' semiclassical orbits on them, without magnetic breakdown. Except in any section on phonons, the scattering isn't calculated. Every state is assumed to have either the same mean free path λ or the same relaxation time, whose size then cancels from the weak-field Hall coefficient. In r²SCAN, PBEsol, LAK, HSE06 and r²SCAN with spin–orbit coupling the sheets are the program's coarser ones, since the run with the usual ones failed. The Hall tensors for assumed scattering in r²SCAN, PBEsol, LAK, HSE06 and r²SCAN with spin–orbit coupling, at 295 K, and any bands' parts of them, come instead from further runs, in which our own code summed the weak-field limit of Chambers's formula over the sheets' triangles, with no orbits. Those sheets were cut at the usual accuracy, though in r²SCAN, PBEsol, LAK, HSE06 and r²SCAN with spin–orbit coupling without the program's optional refinement.", "definitions": "The Hall tensor R is that of E = (R B) × J, and is negative for electrons. Its mean is a third of its trace. The Hall density is 1/|eR|, from that mean, and counts the carriers only for a single round pocket. ρλ is the resistivity times an equal path, and its mean is that of the mean conductivity. The Hall mobility is the size of the mean R over the mean resistivity, so in an anisotropic metal it mixes directions. It's left out where the anisotropy is extreme, or puts it above the mobility for every choice of axes. The ballistic conductance is per area of the named plane. x lies along a, y in the plane of a and b, and z at right angles to both.", "tests": "Our tests, as shares of a Hall tensor's largest component (or of 0.5e-10 m³/C, if that is more), for assumed scattering: in the main method, finer meshes and sheets moved about 4,000 metals' tensors at 0 K by a median 0.3%, about one in 100 by over 10%, and the worst by 56%. Our own sum over the triangles stands in for the orbits where the usual sheets failed, where ρλ differs over tenfold between directions, or where the tensors at 0 and 295 K lie very far apart. In PBEsol, VASP with BoltzTraP2 repeated 131 cells of up to 8 atoms within a median 2.5% for equal paths and 5% for equal times, though a tenth were over about 20% off, and the worst 73%. The finer settings moved the mean transverse magnetoresistance at 100 T nm by a median 0.3% of itself and up to 20%, where it's over 0.001%. HSE06's k-mesh is twice as coarse as the others', and neither it nor the phonons' meshes were tested.", "lab_check": "Our Hall coefficients missed their lab check, which was fixed beforehand for equal paths. In 15 nonmagnetic compounds at room temperature, two of them silicides and none an aluminide, the main method's differed from the measured ones by a median 59%, with one sign wrong, and 5 of 14 elements' signs were wrong too. For equal times the compounds' differed by 57%, with no sign wrong. With the phonons' own scattering they differed by 39%, with no sign wrong, in the 14 that gave a value. Most of the measurements are of films or were read off figures, and three doubtful ones were left out. Other studies of three of our worst misses, which we looked for only afterwards, differ from those used by up to tenfold and lie nearer to ours, so these figures may overstate our errors up to twofold.", "series": ["The Cu–Y system: Hall coefficients", "Crystals in P6/mmm with 2+3 Cu and 1 X in the primitive cell: Hall coefficients", "Crystals in P6/mmm with 1 Y and 2+3 X in the primitive cell: Hall coefficients"], "doubts": ["Some of these results are doubtful; see the notes after them."], "with_the_phonons'_scattering": "Its phonons weren't calculated, so its stability is unchecked too.", "Hall_coefficient_at_295_K_for_assumed_scattering_1e-10_m3_C": {"r²SCAN": {"equal_mean_free_paths": {"field along a": -0.59, "field along c": -3.26, "mean": -1.48}, "equal_relaxation_times": {"field along a": -0.886, "field along c": -4.43, "mean": -2.07}}, "PBEsol": {"equal_mean_free_paths": {"field along a": -0.612, "field along c": -3.5, "mean": -1.58}, "equal_relaxation_times": {"field along a": -0.703, "field along c": -4.91, "mean": -2.11}}, "LAK": {"equal_mean_free_paths": {"field along a": -0.632, "field along c": -3.09, "mean": -1.45}, "equal_relaxation_times": {"field along a": -0.902, "field along c": -4.35, "mean": -2.05}}, "HSE06": {"equal_mean_free_paths": {"field along a": -0.958, "field along c": -3.64, "mean": -1.85}, "equal_relaxation_times": {"field along a": -1.17, "field along c": -4.83, "mean": -2.39}}, "r²SCAN with spin–orbit coupling": {"equal_mean_free_paths": {"field along a": -0.767, "field along c": -3.39, "mean": -1.64}, "equal_relaxation_times": {"field along a": -0.83, "field along c": -4.31, "mean": -1.99}}}, "its_mean_for_equal_paths": {"sign": "All 5 methods with a value have it negative, though they share that assumption.", "range_across_methods_1e-10_m3_C": 0.4, "as_percent_of_their_mean_size": 25.0}, "from_that_mean": {"r²SCAN": {"sign": "as of electrons", "Hall_density_1e22_per_cm3": 4.22, "Hall_density_per_atom": 0.613, "Hall_mobility_for_each_nm_of_path_cm2_V_s": 1.54}, "PBEsol": {"sign": "as of electrons", "Hall_density_1e22_per_cm3": 3.96, "Hall_density_per_atom": 0.576, "Hall_mobility_for_each_nm_of_path_cm2_V_s": 1.64}, "LAK": {"sign": "as of electrons", "Hall_density_1e22_per_cm3": 4.3, "Hall_density_per_atom": 0.625, "Hall_mobility_for_each_nm_of_path_cm2_V_s": 1.51}, "HSE06": {"sign": "as of electrons", "Hall_density_1e22_per_cm3": 3.37, "Hall_density_per_atom": 0.489, "Hall_mobility_for_each_nm_of_path_cm2_V_s": 1.91}, "r²SCAN with spin–orbit coupling": {"sign": "as of electrons", "Hall_density_1e22_per_cm3": 3.8, "Hall_density_per_atom": 0.552, "Hall_mobility_for_each_nm_of_path_cm2_V_s": 1.69}}, "by_band_in_r²SCAN_for_equal_paths": {"about": "The bands near the Fermi level, upwards in energy, but for those with next to no part. Two that a screw axis sticks together on a face of the zone count as one.", "bands": [{"percent_of_the_conductivity": 0.4, "part_of_the_mean_Hall_coefficient_1e-10_m3_C": 0.066}, {"percent_of_the_conductivity": 38.5, "part_of_the_mean_Hall_coefficient_1e-10_m3_C": 1.1}, {"percent_of_the_conductivity": 57.5, "part_of_the_mean_Hall_coefficient_1e-10_m3_C": -2.24}, {"percent_of_the_conductivity": 3.6, "part_of_the_mean_Hall_coefficient_1e-10_m3_C": -0.401}]}, "magnetoresistance": {"about": "The rise of the resistivity in a field, in % and to no finer than 0.001, for equal paths. It depends only on the field times the path. A mean is over fields and currents along x, y and z. These values have no lab check.", "transverse_mean": {"r²SCAN": {"100 T nm": 3.1, "1000 T nm": 55.0}, "PBEsol": {"100 T nm": 3.0, "1000 T nm": 55.0}, "LAK": {"100 T nm": 3.1, "1000 T nm": 55.0}, "HSE06": {"100 T nm": 2.6, "1000 T nm": 51.0}, "r²SCAN with spin–orbit coupling": {"100 T nm": 2.9, "1000 T nm": 54.0}}, "longitudinal_mean": {"r²SCAN": {"100 T nm": 1.5, "1000 T nm": 20.0}, "PBEsol": {"100 T nm": 1.4, "1000 T nm": 20.0}, "LAK": {"100 T nm": 1.4, "1000 T nm": 20.0}, "HSE06": {"100 T nm": 1.2, "1000 T nm": 18.0}, "r²SCAN with spin–orbit coupling": {"100 T nm": 1.3, "1000 T nm": 20.0}}, "in_r²SCAN_at_100_T_nm": {"field along x": {"current along x": 1.7, "current along y": 3.8, "current along z": 2.7}, "field along y": {"current along x": 3.8, "current along y": 2.0, "current along z": 2.8}, "field along z": {"current along x": 2.7, "current along y": 2.7, "current along z": 0.72}}}, "Fermi_surface": {"r²SCAN": {"rho_lambda_1e-16_ohm_m2": {"along a": 13.4, "along c": 6.1, "mean": 9.59}, "mean_speed_1e5_m_s": 7.13, "ballistic_conductance_1e15_S_m2": {"(0001)": 0.982, "(10-10)": 0.597, "(11-20)": 0.629, "(10-11)": 0.889}}, "PBEsol": {"rho_lambda_1e-16_ohm_m2": {"along a": 13.3, "along c": 6.17, "mean": 9.6}, "mean_speed_1e5_m_s": 6.58, "ballistic_conductance_1e15_S_m2": {"(0001)": 0.973, "(10-10)": 0.601, "(11-20)": 0.632, "(10-11)": 0.885}}, "LAK": {"rho_lambda_1e-16_ohm_m2": {"along a": 13.4, "along c": 6.11, "mean": 9.6}, "mean_speed_1e5_m_s": 7.07, "ballistic_conductance_1e15_S_m2": {"(0001)": 0.979, "(10-10)": 0.596, "(11-20)": 0.628, "(10-11)": 0.888}}, "HSE06": {"rho_lambda_1e-16_ohm_m2": {"along a": 13.4, "along c": 6.28, "mean": 9.71}, "mean_speed_1e5_m_s": 8.69, "ballistic_conductance_1e15_S_m2": {"(0001)": 0.959, "(10-10)": 0.598, "(11-20)": 0.63, "(10-11)": 0.873}}, "r²SCAN with spin–orbit coupling": {"rho_lambda_1e-16_ohm_m2": {"along a": 13.6, "along c": 6.16, "mean": 9.69}, "mean_speed_1e5_m_s": 7.08, "ballistic_conductance_1e15_S_m2": {"(0001)": 0.972, "(10-10)": 0.59, "(11-20)": 0.622, "(10-11)": 0.88}}}, "at_0_K": {"Hall_coefficient_1e-10_m3_C": {"r²SCAN": {"equal_mean_free_paths": {"field along a": -0.761, "field along c": -3.36, "mean": -1.63}, "equal_relaxation_times": {"field along a": -1.26, "field along c": -4.44, "mean": -2.32}}}, "largest_change_of_a_component_with_finer_meshes_and_sheets_in_r²SCAN": {"equal_mean_free_paths": {"1e-10_m3_C": 0.003, "percent_of_the_largest_component": 0.1}, "equal_relaxation_times": {"1e-10_m3_C": 0.019, "percent_of_the_largest_component": 0.4}}}, "copper_calculated_likewise": {"Hall_coefficient_at_295_K_1e-10_m3_C": {"with_the_phonons'_scattering": {"r²SCAN": -0.399, "PBEsol": -0.389, "RPBE": -0.477}, "equal_mean_free_paths": {"r²SCAN": -0.357, "PBEsol": -0.358, "LAK": -0.35, "HSE06": -0.375}, "equal_relaxation_times": {"r²SCAN": -0.452, "PBEsol": -0.453, "LAK": -0.444, "HSE06": -0.472}}, "transverse_magnetoresistance_at_100_T_nm_percent": {"r²SCAN": 0.027, "PBEsol": 0.027, "LAK": 0.027, "HSE06": 0.028}}, "structure_in_r²SCAN": {"conventional_cell": {"lengths_A": [4.9943, 4.9943, 4.0368], "angles_deg": [90.0, 90.0, 120.0]}, "primitive_vectors_A": [[4.9943, 0.0, 0.0], [-2.4971, 4.3252, 0.0], [0.0, 0.0, 4.0368]], "fractional_sites": [["Y", 0.0, 0.0, 0.0], ["Cu", 0.3333, 0.6667, 0.0], ["Cu", 0.6667, 0.3333, 0.0], ["Cu", 0.5, 0.0, 0.5], ["Cu", 0.0, 0.5, 0.5], ["Cu", 0.5, 0.5, 0.5]]}, "notes_on_the_results": {"doubts": ["In HSE06 the program warned of a possible lower state, with a gap or unpaired spins, though true metals can get that warning too. None was searched for.", "In r²SCAN its ρλ differs 2.2-fold between directions, so a polycrystal's Hall coefficient can lie far from this mean."]}, "run_times": ["r²SCAN relaxation of the crystal, with a search for lower electronic states, in our DFT code (6 atoms): 47 s on 32 vCPUs (AMD EPYC).", "r²SCAN Fermi sheets at 295 K, with their orbits in a magnetic field, in our DFT code, in which at least one calculation stopped for want of memory: 109 s on 16 vCPUs (Intel Xeon).", "r²SCAN Fermi sheets at 295 K, with their orbits in a magnetic field, in our DFT code (6 atoms): 147 s on 16 vCPUs (Intel Xeon).", "r²SCAN Fermi sheets at 0 K, with their orbits in a magnetic field, in our DFT code, 2 runs (6 atoms): 76 to 111 s each on 16 vCPUs (Intel Xeon).", "PBEsol Fermi sheets at 295 K, with their orbits in a magnetic field, in our DFT code, in which at least one calculation stopped for want of memory: 58 s on 16 vCPUs (Intel Xeon).", "PBEsol Fermi sheets at 295 K, with their orbits in a magnetic field, in our DFT code (6 atoms): 112 s on 16 vCPUs (Intel Xeon).", "LAK Fermi sheets at 295 K, with their orbits in a magnetic field, in our DFT code, in which at least one calculation stopped for want of memory: 28 s on 16 vCPUs (AMD EPYC).", "LAK Fermi sheets at 295 K, with their orbits in a magnetic field, in our DFT code (6 atoms): 56 s on 16 vCPUs (AMD EPYC).", "HSE06 Fermi sheets at 295 K, with their orbits in a magnetic field, in our DFT code, in which at least one calculation stopped for want of memory: 41 s on 16 vCPUs (AMD EPYC).", "HSE06 Fermi sheets at 295 K, with their orbits in a magnetic field, in our DFT code (6 atoms): 56 s on 16 vCPUs (Intel Xeon).", "r²SCAN with spin–orbit coupling Fermi sheets at 295 K, with their orbits in a magnetic field, in our DFT code, in which at least one calculation stopped for want of memory: 57 s on 16 vCPUs (AMD EPYC).", "r²SCAN with spin–orbit coupling Fermi sheets at 295 K, with their orbits in a magnetic field, in our DFT code (6 atoms): 118 s on 16 vCPUs (Intel Xeon).", "r²SCAN Fermi sheets at 295 K, for the sum over their triangles, in our DFT code (6 atoms): 95 s on 16 vCPUs (Intel Xeon).", "PBEsol Fermi sheets at 295 K, for the sum over their triangles, in our DFT code (6 atoms): 125 s on 16 vCPUs (AMD EPYC).", "LAK Fermi sheets at 295 K, for the sum over their triangles, in our DFT code (6 atoms): 86 s on 16 vCPUs (AMD EPYC).", "HSE06 Fermi sheets at 295 K, for the sum over their triangles, in our DFT code (6 atoms): 143 s on 16 vCPUs (Intel Xeon).", "r²SCAN with spin–orbit coupling Fermi sheets at 295 K, for the sum over their triangles, in our DFT code, in which at least one calculation stopped for want of memory: 126 s on 16 vCPUs (Intel Xeon).", "r²SCAN with spin–orbit coupling Fermi sheets at 295 K, for the sum over their triangles, in our DFT code (6 atoms): 89 s on 32 vCPUs (Intel Xeon)."]}